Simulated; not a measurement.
{"formula": "Cs2KRuF6", "space_group": "Fm-3m", "property": "magnetic ground state among collinear orders", "method": {"name": "r²SCAN", "program": "dft", "known_error": "On insulators without a U in our tests, it told rightly whether a magnet has a net moment or is an antiferromagnet in 124 of 135, missed measured ordered moments by 0.4 μB on average, and gave an order to 9 of 22 that really have none. Its competing phases and elements may have used any of our builds. Put on one zero, their energies agreed within 0.13 meV per atom in nine of ten, but about one magnetic run in fifty ended in another state."}, "notes": ["The moments are spins alone, and a site's is that within a sphere whose radius is about 0.4 of its atom's shortest bond. That holds only a third to three quarters of a 4d or 5d ion's spin."], "caution": "Some of these results are doubtful; see the notes after them.", "structure": {"cell": {"a": 9.097}, "sites": [["Cs", "8c", 0.25, 0.25, 0.25], ["K", "4a", 0, 0, 0], ["Ru", "4b", 0.5, 0.5, 0.5], ["F", "24e", 0.2794, 0, 0]], "relaxed_in": "r²SCAN", "starting_structure": "a calculated one from the Materials Project"}, "values": {"magnetic_order": "ferromagnetic", "kind_of_order_is_decided_in_this_method": false, "net_moment_μB_per_formula_unit": 1.0, "magnetisation_T": 0.062, "site_moments_μB": {"Ru": 0.64, "F": [0.03, -0.01]}, "list_of_orders_from_another_structure_or_filling": [{"order": "spins opposed in all of the Ru–Ru pairs at 6.40 Å and half at 6.45 Å", "energy_meV_per_magnetic_atom": -0.3}, {"order": "spins opposed in half of the Ru–Ru pairs at 6.40 Å and half at 6.45 Å", "energy_meV_per_magnetic_atom": -0.2}, {"order": "spins opposed in none of the Ru–Ru pairs at 6.40 Å and all at 6.45 Å", "energy_meV_per_magnetic_atom": 0.0}, {"order": "parallel spins", "energy_meV_per_magnetic_atom": 0}]}, "ground_state": {"method": "r²SCAN", "program": "dft", "energy_above_hull_meV_per_atom": 0}, "notes_on_the_results": {"notes": ["By their coarse meshes of k-points, the list's energies can be several meV off.", "The runs in the list of orders had another structure, spin state or filling of the orbitals than the ground state, so their energies don't measure the coupling of its spins.", "The lowest orders that were compared lie within 1 meV per magnetic atom of each other, so in this method the crystal would order only below about 10 K, if at all, unless other pairs of spins couple more strongly.", "The magnetic order is undecided, since the lowest states are too close to rank with confidence. One of them has opposed spins and no net moment, and the values are for another.", "No state is clearly lower than this one, of those found from 13 collinear starts. The list's distances and energies, per Ru, are from rougher runs with fewer k-points, on one structure close to the final one. With the two compared states relaxed and with the full k-points, the best other state lies 0.3 meV per Ru lower. That is so slight that parallel spins are shown by convention. In the rougher runs, an opposed order at −0.3 meV per Ru has a gap in r²SCAN that is 0.07 eV wider than parallel spins'.", "Parallel spins gain 262 meV per Ru on leaving the crystal's symmetry, under which the electrons share a degenerate level's orbitals equally. That comes from filling some of those orbitals rather than others, together with the distortion, and mostly from the filling if the atoms hardly move.", "A distortion to a lower symmetry strains the crystal by up to 0.9% and shifts atoms by up to 0.02 Å, which is averaged out in the structure that is given. Before that averaging, Ru has 6 F (4 at 1.99 and 2 at 2.05 Å).", "Without a U, the gap in r²SCAN of a compound with moments on an open d shell can be several times too narrow.", "The ground state leaves out spin–orbit coupling, which is strong on Ru, and can change or remove the moments, and with them the order and any gap."]}}